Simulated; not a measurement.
{"formula": "Sc3HfSi8", "space_group": "Pmm2", "property": "relaxed structure and formation energy", "method": {"name": "r²SCAN", "program": "dft", "known_error": "On alloys and other crystals with few anions or none in our tests, it missed measured formation enthalpies by 0.05 eV per atom and volumes by 1.5% on average. Its competing phases and elements may have used any of our builds. Put on one zero, their energies agreed within 0.13 meV per atom in nine of ten, but about one magnetic run in fifty ended in another state."}, "notes": ["A learned potential took the relaxation's first steps, and DFT finished it. No distortion of lower symmetry was looked for, except any that an order of spins or orbitals brings, so the crystal may be unstable against one.", "The values with spin–orbit coupling rest on a further run, with no atom moved. All the others leave it out.", "The hull is built from a list of measured and predicted phases of these elements, in the same method. Most of those were relaxed by a learned potential and then loosely by DFT, which in a few left the potential's cell as it was.", "In our tests the cohesive energies of 22 transition metals missed by 0.4 eV per atom on average, and a compound carries its elements' errors in proportion.", "The states at the Fermi level are averaged over about 0.1 eV.", "A label such as Sc1 counts that element's sites, in the structure's order.", "The formation energy is relative to hcp Sc (ferromagnetic in r²SCAN, unlike the real metal; the moments lower that metal by about 40 meV per Sc atom), hcp Hf and diamond Si.", "Our list of phases has no other structure of this formula, so none was compared.", "The relaxed crystal is itself among the listed phases, one from the Materials Project."], "structure": {"cell": {"a": 3.659, "b": 3.71, "c": 14.714}, "sites": [["Sc", "1a", 0, 0, 0], ["Sc", "1b", 0, 0.5, 0.4956], ["Sc", "1c", 0.5, 0, 0.7899], ["Hf", "1d", 0.5, 0.5, 0.2904], ["Si", "1a", 0, 0, 0.3424], ["Si", "1a", 0, 0, 0.6432], ["Si", "1b", 0, 0.5, 0.146], ["Si", "1b", 0, 0.5, 0.8443], ["Si", "1c", 0.5, 0, 0.1469], ["Si", "1c", 0.5, 0, 0.4462], ["Si", "1d", 0.5, 0.5, 0.6426], ["Si", "1d", 0.5, 0.5, 0.9441]], "relaxed_in": "r²SCAN", "before_relaxation": {"source": "a calculated one from the Materials Project", "space_group": "Pmm2", "cell": {"a": 3.674, "b": 3.734, "c": 14.6}, "sites": [["Sc", "1a", 0, 0, 0], ["Sc", "1b", 0, 0.5, 0.4982], ["Sc", "1c", 0.5, 0, 0.7935], ["Hf", "1d", 0.5, 0.5, 0.2921], ["Si", "1a", 0, 0, 0.3435], ["Si", "1a", 0, 0, 0.6456], ["Si", "1b", 0, 0.5, 0.1464], ["Si", "1b", 0, 0.5, 0.8436], ["Si", "1c", 0.5, 0, 0.1474], ["Si", "1c", 0.5, 0, 0.4512], ["Si", "1d", 0.5, 0.5, 0.6468], ["Si", "1d", 0.5, 0.5, 0.9476]]}}, "values": {"formation_energy_eV_per_atom": -0.53, "energy_above_hull_meV_per_atom": 48, "cohesive_energy_eV_per_atom": 5.18, "band_gap_eV": 0.0, "states_at_fermi_level_per_eV_per_atom": 0.29, "unenhanced_sommerfeld_coefficient_mJ_per_K2_per_mol_of_atoms": 0.68, "density_g_per_cm3": 4.47, "volume_Å3_per_atom": 16.65, "magnetic_order": "none", "formation_energy_with_spin_orbit_eV_per_atom": -0.529, "band_gap_with_spin_orbit_eV": 0.0, "states_at_fermi_level_with_spin_orbit_per_eV_per_atom": 0.29, "dimensions_of_bonding": 3, "is_polar": true, "nearest_neighbours_Å": {"Si–Si": 2.35, "Sc–Si": 2.71, "Hf–Si": 2.72}, "neighbours": {"Sc1 and Sc3": "10 Si at 2.73 to 2.95 Å and 6 Sc at 3.59 to 3.71 Å", "Sc2": "10 Si at 2.71 to 2.92 Å and 2 Hf at 3.53 Å", "Hf": "10 Si at 2.72 to 2.95 Å and 2 Sc at 3.53 Å", "Si1": "2 Si at 2.38 Å (100° apart), 4 Hf at 2.72 Å and 2 Sc at 2.92 Å", "Si2 and Si7": "4 Si at 2.61 Å and 4 Sc at 2.83 to 2.86 Å", "Si3 and Si5": "4 Si at 2.61 Å, 2 Hf at 2.80 to 2.81 Å and 2 Sc at 2.83 to 2.84 Å", "Si4 and Si8": "2 Si at 2.35 Å (102° apart) and 6 Sc at 2.73 to 2.95 Å", "Si6": "2 Si at 2.38 Å (100° apart), 4 Sc at 2.71 Å and 2 Hf at 2.95 Å"}, "shortest_distances_of_other_pairs_Å": {"Hf–Hf": 3.66}, "lowest_mixture_of_other_formulas": [{"formula": "ScSi", "space_group": "Cmcm", "share_of_atoms": 0.5, "formation_energy_eV_per_atom": -0.87, "structure_is_from": "the Materials Project"}, {"formula": "Si", "share_of_atoms": 0.333}, {"formula": "HfSi", "space_group": "Pnma", "share_of_atoms": 0.167, "formation_energy_eV_per_atom": -0.857, "structure_is_from": "the Materials Project"}], "energy_above_that_mixture_meV_per_atom": 48}, "notes_on_the_results": {"notes": ["No lower state came from starting with parallel spins."]}, "run_times": {"relaxation_and_ground_state": ["r²SCAN single point, 4 runs (12 atoms): from 13 s (160 k-points, light settings) to 28 s (160 k-points, spin-polarised, light settings) on 4 vCPUs (AMD EPYC), summing to 89 s.", "r²SCAN single point (12 atoms, 462 k-points): 11 s on 16 vCPUs (AMD EPYC).", "r²SCAN relaxation, 2 runs (12 atoms): 14 s (196 k-points, 6 steps) and 26 s (462 k-points, 5 steps) on 16 vCPUs (AMD EPYC).", "r²SCAN single point with band energies (12 atoms, 224 k-points, bands at 226 k-points): 13 s on 16 vCPUs (AMD EPYC).", "r²SCAN single point with density of states (12 atoms, 98 k-points, 784-point k-mesh for the density of states): 14 s on 16 vCPUs (AMD EPYC).", "r²SCAN+SOC single point with density of states (12 atoms, 98 k-points, 784-point k-mesh for the density of states): 39 s on 16 vCPUs (AMD EPYC).", "Together these used 37 vCPU-minutes."]}}